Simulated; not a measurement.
{"formula": "SrYSe2F", "space_group": "P4/nmm", "property": "band gap", "method": {"name": "HSE06, without phonons or spin–orbit coupling, but for the values that name the coupling", "program": "dft", "known_error": "In our tests on 27 semiconductors to which it gave under 1 eV, HSE06 missed the measured gap by 0.2 eV on average."}, "notes": ["HSE06's band edges were sought on its k-mesh, at points where the ground state's bands lie at or near their edges, and where its own levels pointed to a narrower gap. So a place that symmetry doesn't fix is usually taken from those bands, and is only rough.", "In our tests on 16 gaps under 4 eV, HSE06 with the coupling was 0.2 eV narrower than measured on average, and it can be 1 eV narrower in an ionic crystal.", "Coordinates of k are in the reciprocal axes of the conventional cell."], "values": {"band_gap_eV": 0.77, "gap_type": "indirect, but nearly direct", "valence_top_at": "near k = (0.33, 0, 0)", "conduction_bottom_at": "Γ", "least_direct_gap_eV": 0.79, "least_direct_gap_at": "Γ", "band_gap_with_spin_orbit_eV": 0.68}, "structure": {"origin_choice": 2, "cell": {"a": 4.103, "c": 14.429}, "sites": [["Sr", "2c", 0.25, 0.25, 0.0973], ["Y", "2c", 0.25, 0.25, 0.6223], ["Se", "2c", 0.25, 0.25, 0.4094], ["Se", "2c", 0.25, 0.25, 0.8025], ["F", "2a", 0.75, 0.25, 0]], "relaxed_in": "r²SCAN", "starting_structure": "a calculated one from the Alexandria database"}, "ground_state": {"method": "r²SCAN", "program": "dft", "energy_above_hull_meV_per_atom": 93, "band_gap_eV": 0.38, "magnetic_order": "none"}, "notes_on_the_results": {"notes": ["The gap with spin–orbit coupling is HSE06's, less the 0.09 eV that the coupling takes from the gap in r²SCAN on this structure."]}, "run_times": {"this_property": ["HSE06 single point with band energies (10 atoms, 98 k-points, bands at 3 k-points): 23 s on 16 vCPUs (AMD EPYC).", "r²SCAN+SOC single point with band energies (10 atoms, 64 k-points, with a search for the band edges over many further k-points): 8 s on 16 vCPUs (AMD EPYC).", "Together these used 8.3 vCPU-minutes.", "Of these, the runs added for a study of the band edges with spin–orbit coupling (methods run: r²SCAN+SOC) used 2.1 vCPU-minutes.", "A calculation may also rest on runs that weren't added for it."]}}